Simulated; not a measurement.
{"material": "A free film of tetragonal (P4₂/nmc) HfO2 with (110) faces, 3 layers of cations thick, at its crystal's own lattice, bare", "series": ["A free film of tetragonal (P4₂/nmc) HfO2 with (110) faces, at its crystal's own lattice, bare. What changes is the thickness.", "A free film of HfO2 with faces that come from the fluorite cube's {100}, 3 layers of cations thick, at its crystal's own lattice, bare. What changes is the phase and its face.", "A free film of a compound in the phase tetragonal (P4₂/nmc) with (110) faces, 3 layers of cations thick, at its crystal's own lattice, bare. What changes is the compound."], "method": "Plane-wave PAW DFT in VASP 6.6.1, with static nuclei and a 600 eV cutoff, on a neutral periodic film of Hf6O12 with 14 Å of vacuum and a dipole correction. It was cut from the crystal's r²SCAN+rVV10 structure (indexed on a cell of 3.565, 3.565 and 5.157 Å at 90.0°, 90.0° and 90.0°), with a face of 5.042 × 5.157 Å at 90.0°. Energies are on a 2×2 k-mesh that is shifted off Γ. Levels are on a 2×2 one with Γ, which can miss a band's edge, and so are HSE06's energies, as differences from r²SCAN+rVV10's. One-shot HSE06 is HSE06's energy and levels on r²SCAN+rVV10's orbitals, without self-consistency. There is no vibrational energy, substrate or electrode. The learned potential PET-MAD, with an electrostatic term of ours, relaxed 197 arrangements of a face on 1 cut between the layers of cations, with the inside held, and then 26 whole films. It also relaxed 10 starts made from the forms that like films take at another thickness or strain, in a smaller cell or in a like compound. With steps from PET-MAD, r²SCAN+rVV10 relaxed 3 structures, and this is the lowest. The others ended +0.02 and +0.07 eV from it. One that only DFT keeps may have little or no barrier against leaving its phase. No larger cell was searched, and no other phase unless this film or a like one fell into it. Every atom was free, with no symmetry. The other functionals' values are single points on that structure and on its crystal's. By our own marks, a film keeps its phase if at most a twentieth of its middle layers' bonds break, as few are new, and as vectors they lie within 0.3 Å of the crystal's on average, and keep 40% of the differences between their lengths. A bond that moves by over 1.2 Å counts as broken.", "known_errors": ["r²SCAN+rVV10's bare surface energies, as means over Wulff shapes, against 17 measured on oxides, nearly all by calorimetry on powders: 28% off on average (our mark is 25%), and 7 are too large in size; the changes between them are 79% off (mark 50%), and 37 of 49 go the right way. This missed our marks. The measurements disagree too: monoclinic ZrO2 has 3.45 J/m² by its heat of solution (Radha et al., 2009), and 1.93 by that of adsorbing water (Drazin and Castro, 2015).", "r²SCAN+rVV10's shifts of the outer atoms, against 18 from diffraction on TiO2, Al2O3, MgO and ZnO: 64% off on average (our mark is 40%), and 12 are too large in size; 16 of 18 have the right sign. This missed our marks.", "The crystals' ionisation energies in HSE06, one-shot or self-consistent, against 9 from photoemission on oxides and GaN: 7% off on average (our mark is 10%), and 3 are too large in size; the changes between them are 71% off (mark 50%), and 24 of 27 go the right way. This missed our marks.", "A search with twice the effort, from another seed, found a lower form, by over 0.02 J/m², in 0 of 40 bare films that keep their phase. The largest gain was 0.00 J/m², or 0% of their mean surface energy.", "The records give the forms so found, but a film with no such start may have missed as much.", "In PBEsol, Quantum ESPRESSO's energies for each area differ from VASP's by 1.1% on average, in 82 of our bare films.", "On average over the 348 of our bare HfO2 films that had both, one-shot HSE06 differs from self-consistent HSE06 by 0.3% in the energy for each area, +0.05 eV (+0.6%) in the ionisation energy and +0.13 eV (+2.5%) in the gap.", "Another code, our DFT code, with its own PAW files, puts the polar, antipolar and tetragonal crystals' r²SCAN+rVV10 energies over the monoclinic's within 2.1 meV per cation of VASP's, and within 3.5%."], "doubts": ["Some of these results are doubtful; see the notes after them."], "thickness_at_the_crystal's_density_nm": 0.76, "r²SCAN+rVV10_phase": "Of the 32 bonds that its middle has as cut, it has broken 8, and it has made 0 new. As vectors they lie 0.69 Å from the crystal's, and have -0% of the differences between their lengths. The coordination there is 5.6. So it has left its phase, as it was cut. Of the compound's crystals that we calculated, each turned and strained to fit, the nearest to its middle is tetragonal (P4₂/nmc), with the atoms a root-mean-square 0.26 Å off, and the next is polar orthorhombic (Pmn2₁), at 0.32 Å. That is no close fit.", "energies": {"about": "The film's energy over that of its crystal, for the area of its two faces, so it's their mean.", "excess_energy_J_per_m2": {"r²SCAN+rVV10": 1.695, "r²SCAN": 1.397, "PBEsol": 1.355, "LDA": 1.674, "one-shot HSE06": 1.205, "HSE06": 1.2, "spread_as_percent_of_the_main_value": 29}, "the_compound's_usual_phase": "monoclinic (P2₁/c)", "the_film's_energy_over_that_phase's_crystal_meV_per_cation": {"r²SCAN+rVV10": 1044.5, "r²SCAN": 903.3, "PBEsol": 867.9, "LDA": 1020.0, "one-shot HSE06": 807.2, "HSE06": 804.1}, "its_own_crystal's_part_of_that_meV_per_cation": {"r²SCAN+rVV10": 127.8, "r²SCAN": 147.5, "PBEsol": 134.8, "LDA": 114.6, "one-shot HSE06": 155.5, "HSE06": 154.7}}, "r²SCAN+rVV10_stress": {"about": "The film's stress beyond its crystal's, as the mean of its two faces. It's positive where a face would shrink, and x is along the cell's first axis.", "excess_stress_N_per_m": {"xx": 0.53, "yy": 1.32, "xy": 0.03}}, "levels_eV": {"the_top's_vacuum_over_the_bottom's": {"r²SCAN+rVV10": 0.01, "r²SCAN": 0.01, "PBEsol": 0.01, "LDA": 0.01, "HSE06": 0.01}, "about_the_edges": "Against the vacuum beside each face. The film's own edges are its last filled and first empty levels, wherever in the film they lie.", "the_film's_own_edges": {"r²SCAN+rVV10": {"top": {"ionisation_energy": 7.6, "electron_affinity": 3.01}, "bottom": {"ionisation_energy": 7.59, "electron_affinity": 3.0}, "gap": 4.59}, "one-shot HSE06": {"top": {"ionisation_energy": 8.37, "electron_affinity": 2.53}, "bottom": {"ionisation_energy": 8.37, "electron_affinity": 2.52}, "gap": 5.85}, "HSE06": {"top": {"ionisation_energy": 8.32, "electron_affinity": 2.59}, "bottom": {"ionisation_energy": 8.31, "electron_affinity": 2.59}, "gap": 5.73}}}, "r²SCAN+rVV10_structure": {"about": "Coordinations are Hoppe's effective ones, with their weighted bond lengths. An anion's charge is Bader's, with its hydrogens'. A face's anions are those down to 1.2 Å under its outer layer of cations.", "space_group_within_0.05_A": "C2", "its_cut_leaves_two_like_faces": true, "the_crystal": {"coordination": 6.8, "bond_A": 2.143, "bader_charge_e": 2.67, "anions": ["8 O on 4 cations at 2.21 Å, -1.33 e"]}, "layers_of_cations_from_the_top": {"coordination": [4.7, 5.6, 4.7], "bond_A": [2.029, 2.061, 2.029], "bader_charge_e": [2.58, 2.63, 2.58]}, "spacings_between_them_A": [2.713, 2.715], "their_changes_from_the_crystal's_percent": [7.6, 7.7], "each_face's_anions_and_any_foreign_ones_inside": {"top": ["2 O on 2 cations at 2.01 Å, -1.27 e", "2 O on 3 cations at 2.08 Å, -1.31 e"], "bottom": ["2 O on 2 cations at 2.01 Å, -1.27 e", "2 O on 3 cations at 2.08 Å, -1.31 e"]}, "cell_A": [[5.042, 0.0, 0.0], [0.0, 5.157, 0.0], [0.0, 0.0, 21.2]], "fractional_positions": {"O": "0.2135 0.6401 0.6698; 0.7135 0.1401 0.6698; 0.7407 0.6696 0.5877; 0.2407 0.1696 0.5877; 0.7815 0.2189 0.5413; 0.2816 0.7190 0.5413; 0.7815 0.7821 0.4587; 0.2814 0.2821 0.4587; 0.2402 0.8318 0.4123; 0.7402 0.3318 0.4123; 0.2128 0.3614 0.3303; 0.7128 0.8614 0.3302", "Hf": "0.4561 0.8854 0.6280; 0.9561 0.3854 0.6280; 0.0703 0.0005 0.5000; 0.5703 0.5004 0.5000; 0.4554 0.1162 0.3720; 0.9554 0.6162 0.3719"}}, "notes_on_the_results": {"doubts": ["This film has left the phase that it was cut from, so its values are those of what it became, and its energy for each area isn't that phase's surface energy. "]}, "run_times": ["a crystal's r²SCAN+rVV10 relaxation in VASP, with steps from PET-MAD, 6 runs (12 atoms): 264 to 519 s each on 8 vCPUs (AMD EPYC).", "a search of the faces with the learned potential PET-MAD, 2 runs (18 atoms): 169 to 506 s each on 16 vCPUs (Intel Xeon).", "a film's r²SCAN+rVV10 relaxation in VASP, with steps from PET-MAD, 3 runs (18 atoms): 235 to 1,457 s each on 8 vCPUs (AMD EPYC).", "relaxations with the learned potential PET-MAD, 3 runs (18 atoms): 28 to 50 s each on 8 vCPUs (AMD EPYC, Intel Xeon).", "a film's single points in VASP, in r²SCAN+rVV10, r²SCAN, PBEsol and the LDA, with Bader's charges by critic2 (18 atoms): 308 s on 8 vCPUs (Intel Xeon).", "a film's one-shot HSE06 single point in VASP, after one in r²SCAN+rVV10 (18 atoms): 113 s on 16 vCPUs (Intel Xeon).", "a film's HSE06 single point in VASP, after one in r²SCAN+rVV10 (18 atoms): 575 s on 16 vCPUs (AMD EPYC).", "a crystal's single points in VASP, in r²SCAN+rVV10, r²SCAN, PBEsol and the LDA, with Bader's charges by critic2, 2 runs (12 atoms): 212 to 288 s each on 8 vCPUs (AMD EPYC).", "a crystal's one-shot HSE06 single point in VASP, after one in r²SCAN+rVV10, 3 runs (12 atoms): 132 to 157 s each on 8 vCPUs (AMD EPYC).", "a crystal's HSE06 single point in VASP, after one in r²SCAN+rVV10 (12 atoms): 391 s on 16 vCPUs (Intel Xeon).", "a crystal's HSE06 single point in VASP, after one in r²SCAN+rVV10, 2 runs (12 atoms): 583 to 947 s each on 32 vCPUs (AMD EPYC).", "a crystal's r²SCAN+rVV10 relaxation in VASP, with steps from PET-MAD, 3 runs (12 to 24 atoms): 415 to 482 s each on 16 vCPUs (AMD EPYC).", "a crystal's single points in VASP, in r²SCAN+rVV10, r²SCAN, PBEsol and the LDA, with Bader's charges by critic2 (12 atoms): 176 s on 16 vCPUs (AMD EPYC)."]}